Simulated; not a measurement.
{"formula": "C13H14N4OS", "space_group": "P2_1", "property": "orbital make-up of the electronic states", "method": {"name": "r²SCAN+rVV10, with Löwdin's projections of the states", "program": "our DFT code", "known_error": "In our tests on 61 crystals, our DFT code and VASP agreed within 0.05 eV on a centre and 1 point on a share nine times in ten, but another choice of orbitals often changes a share by 10 to 60% of itself, and typically moves a centre by 0.1 eV, or by 0.3 for an early metal's d and 0.7 for a metal's p."}, "notes": ["Our DFT code projects the states on free atoms' orbitals, made orthogonal by Löwdin's method, and our own script averages over energy, so counts and shares are approximate.", "A shell's centre is the mean energy of the middle 80% of its filled states, over all its element's atoms, and its marks are the means around their 10% and 90% points. Its count includes its share of the bonds, so a formally empty shell has one too.", "What a shell has below the lowest energy that is counted, as in the 2s bands of N, O and F, is left out, so its count can be short.", "Energies are from the valence-band top, and states are counted down to −12 eV. A shell may have gaps between its marks, so its centre is a mean and needn't be a level. Weight in a distant band can pull a mark far out, and the centre too.", "The shares of the highest filled and the lowest empty state are means over any states that are degenerate with them. Those within 0.3 eV can differ, since a flatter band nearby can outweigh that state.", "The rest of the states lies in shells that aren't named, such as most elements' outer s, or in no orbital, as between the atoms.", "The remaining notes are on the crystal's structure and ground state.", "In a crystal of molecules, the gap in r²SCAN+rVV10 was typically 35 to 45% narrower than by G₀W₀ in our tests."], "values": {"filled_shells": {"C 2p": {"electrons_per_atom": 2.7, "centre_eV": -5.38, "lower_mark_eV": -9.1, "upper_mark_eV": -1.6}, "H 1s": {"electrons_per_atom": 0.7, "centre_eV": -5.86, "lower_mark_eV": -9.6, "upper_mark_eV": -3.4}, "O 2p": {"electrons_per_atom": 4.7, "centre_eV": -3.17, "lower_mark_eV": -6.7, "upper_mark_eV": -0.8}, "N 2p": {"electrons_per_atom": 3.3, "centre_eV": -4.13, "lower_mark_eV": -9.0, "upper_mark_eV": -0.5}, "S 3p": {"electrons_per_atom": 3.7, "centre_eV": -3.49, "lower_mark_eV": -7.3, "upper_mark_eV": -1.1}}, "shares_within_0.3_eV_of_the_valence_band_top_percent": {"N 2p": 58, "C 2p": 30, "H 1s": 5, "O 2p": 4, "the rest": 3}, "shares_within_0.3_eV_of_the_conduction_band_bottom_percent": {"C 2p": 61, "N 2p": 21, "S 3p": 7, "O 2p": 4, "H 1s": 1, "the rest": 5}, "shares_of_the_highest_filled_state_percent": {"N 2p": 58, "C 2p": 31, "H 1s": 5, "O 2p": 2, "the rest": 3}, "shares_of_the_lowest_empty_state_percent": {"C 2p": 63, "S 3p": 14, "O 2p": 9, "N 2p": 6, "H 1s": 2, "the rest": 6}}, "structure": {"cell": {"a": 6.167, "b": 7.481, "c": 13.573, "beta": 101.7}, "sites": [["C", "2a", 0.012, 0, 0.4617], ["C", "2a", 0.0272, 0.9799, 0.2158], ["C", "2a", 0.0351, 0.8615, 0.3821], ["C", "2a", 0.1417, 0.0342, 0.1358], ["C", "2a", 0.2189, 0.1658, 0.9796], ["C", "2a", 0.3278, 0.892, 0.7523], ["C", "2a", 0.3378, 0.0207, 0.6014], ["C", "2a", 0.3444, 0.9842, 0.1175], ["C", "2a", 0.3447, 0.1463, 0.4339], ["C", "2a", 0.3477, 0.5287, 0.2771], ["C", "2a", 0.3676, 0.0111, 0.352], ["C", "2a", 0.3887, 0.06, 0.0285], ["C", "2a", 0.4526, 0.4387, 0.2106], ["H", "2a", 0.0648, 0.4429, 0.4801], ["H", "2a", 0.0887, 0.6119, 0.5744], ["H", "2a", 0.1265, 0.3153, 0.6572], ["H", "2a", 0.1336, 0.7479, 0.4169], ["H", "2a", 0.1743, 0.5674, 0.2556], ["H", "2a", 0.2119, 0.2447, 0.9121], ["H", "2a", 0.2346, 0.8184, 0.7989], ["H", "2a", 0.2469, 0.26, 0.3987], ["H", "2a", 0.3677, 0.4032, 0.1355], ["H", "2a", 0.4387, 0.0767, 0.2946], ["H", "2a", 0.4581, 0.8966, 0.1659], ["H", "2a", 0.4759, 0.9009, 0.3843], ["H", "2a", 0.4589, 0.5387, 0.9974], ["H", "2a", 0.5071, 0.193, 0.472], ["O", "2a", 0.1773, 0.4651, 0.803], ["N", "2a", 0.1499, 0.9381, 0.308], ["N", "2a", 0.2209, 0.9304, 0.6594], ["N", "2a", 0.2302, 0.0687, 0.5072], ["N", "2a", 0.4485, 0.5705, 0.3704], ["S", "2a", 0.0033, 0.1712, 0.0411]], "relaxed_in": "r²SCAN+rVV10", "starting_structure": "a measured one from the Crystallography Open Database"}, "ground_state": {"method": "r²SCAN+rVV10", "program": "our DFT code", "energy_above_hull_meV_per_atom": 216, "magnetic_order": "none"}, "run_times": {"this_property": ["Our DFT code, r²SCAN+rVV10 single point with density of states (66 atoms, 48 k-points, 360-point k-mesh for the density of states): 3.7 min on 16 vCPUs (AMD EPYC)."]}}